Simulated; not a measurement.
{"formula": "SrCu4P2", "space_group": "R-3m", "property": "plasma frequency and Fermi velocity", "method": {"name": "r²SCAN", "program": "The DFT code and BoltzTraP2 26.3.1", "known_error": "In our tests on 28 metals, its plasma frequencies missed the measured ones by 13% in the median and were mostly too high, most of all in the magnets Fe and FeSn, at 1.7 and 2.6 times the measured."}, "notes": ["BoltzTraP2 interpolated the bands from 213 irreducible k-points. The sums over the Fermi surface are at 300 K, without spin–orbit coupling. The plasma frequency is Drude's, unscreened. All electrons are taken to have one mean free path λ, which isn't calculated. Correlations that make electrons heavier are left out."], "caution": "The crystal's structure or ground state is in some doubt; see the notes after the results.", "structure": {"cell": {"a": 4.034, "c": 23.288}, "sites": [["Sr", "3a", 0, 0, 0], ["Cu", "6c", 0, 0, 0.1448], ["Cu", "6c", 0, 0, 0.4352], ["P", "6c", 0, 0, 0.245]], "relaxed_in": "r²SCAN", "starting_structure": "a calculated one, made by putting other elements into a structure from the Materials Project or the Crystallography Open Database and relaxing it with the learned potential PET-OMat"}, "values": {"plasma_frequency_eV": 2.87, "rms_fermi_velocity_1e5_m_per_s": 4.56, "resistivity_times_mean_free_path_1e-16_ohm_m2": 29.5, "lowest_plasma_frequency_eV": 2.59, "highest_plasma_frequency_eV": 3.0, "resistivity_times_mean_free_path_along_best_axis_1e-16_ohm_m2": 26.3, "resistivity_times_mean_free_path_along_worst_axis_1e-16_ohm_m2": 39.4}, "ground_state": {"method": "r²SCAN", "program": "dft", "energy_above_hull_meV_per_atom": 12, "magnetic_order": "none"}, "notes_on_the_results": {"notes": ["The plasma frequency is 3.00 eV in the ab plane and 2.59 along c, with a root mean square of 2.87. On their own k-mesh, these sums have 0.24 states per eV and atom at the Fermi level.", "The resistivity times λ is 26.3 × 10⁻¹⁶ Ω m² in the ab plane and 39.4 along c, with a harmonic mean of 29.5.", "The remaining notes are on the crystal's structure and ground state.", "Learned potentials relaxed some other structures of this formula and put them higher, and DFT didn't calculate them, so one may still be lower."]}, "run_times": {"this_property": ["r²SCAN single point with band energies, 2 runs (7 atoms, 400 k-points): 13 s (bands at 80 k-points) and 16 s (bands at 213 k-points) on 4 vCPUs (AMD EPYC).", "r²SCAN single point with band energies (7 atoms, 400 k-points, bands at 320 k-points): 12 s on 16 vCPUs (AMD EPYC).", "BoltzTraP2, band interpolation and Boltzmann transport, 2 runs (7 atoms, 5 bands): 6 s (80 irreducible k-points) and 7 s (213 irreducible k-points) on 4 vCPUs (Intel Xeon).", "Together these used 6.0 vCPU-minutes."]}}